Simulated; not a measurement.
{"formula": "PrCo2As2", "space_group": "I4/mmm", "property": "optical response and colour of a metal", "method": {"name": "r²SCAN", "program": "our DFT code", "known_error": "In our tests on 21 metals, its reflectance near 633 nm missed the measured one by 4 percentage points in the median, but by 19 to 28 in copper, TiN and AuAl₂, and in an earlier test by 38 in VN."}, "notes": ["The spectrum is that of independent particles, without local fields or spin–orbit coupling. The free electrons' damping isn't calculated, but taken as 0.1 eV. The transitions between bands are smeared by 0.1 eV, and their lifetimes, which would smooth peaks and dips, are left out.", "A reflectance is a flat surface's at normal incidence, and the colour is that of its mirror reflection in daylight. They and ε are means over polarisations. The film is free-standing and has that mean ε, and the sunlight is AM1.5G. The sphere is far smaller than the wavelength, and a value for a range is a mean over photon energy.", "These are the figures of the magnetic order that is given, and can change much with that order. The plasma energy and colour can be far off if the moments are false. The 4f electrons of Pr are held in the core, so every transition from or to them is missing.", "The lowest plasmon is taken as the first energy at which ε₁ rises through zero with an ε₂ under 2, or under 5 if that zero is sharp. The strongest peak of energy loss can lie far higher. Over 8 eV ε₁ often grazes zero, so the plasmon can be many eV wide, and another zero could have counted. Its energy hasn't been tested against measurement.", "The remaining notes are on the crystal's structure and ground state.", "Pr is calculated as trivalent, with its 4f electrons held in the core, so their moment and levels are left out. Its PAW file is pslibrary's, regenerated with an added f projector that was set by agreement with VASP.", "r²SCAN puts the magnetic metals Cr, Fe and Co too low in energy beside many of their compounds, so one that has been made can seem unstable, most of all where that element is among its competing phases.", "r²SCAN can give a metal moments that are too large, or that the real one lacks, and can choose the wrong order."], "caution": "The crystal's structure or ground state is in some doubt; see the notes after the results.", "structure": {"cell": {"a": 4.049, "c": 10.242}, "sites": [["Pr", "2a", 0, 0, 0], ["Co", "4d", 0, 0.5, 0.25], ["As", "4e", 0, 0, 0.3617]], "relaxed_in": "r²SCAN", "starting_structure": "a calculated one from the Materials Project"}, "values": {"unscreened_plasma_energy_of_free_electrons_eV": 4.17, "least_unscreened_plasma_energy_over_polarisations_eV": 3.81, "polarisation_of_plasmon_and_onset": "along c", "lowest_plasmon_eV": 17.4, "interband_onset_eV": null, "reflectance_percent": {"450 nm": 40, "550 nm": 43, "633 nm": 46, "650 nm": 47}, "permittivity_at_633_nm": {"ε1": 2.0, "ε2": 14}, "interband_ε2": {"0.5 eV": 32, "0.75 eV": 31, "1 eV": 25, "1.25 eV": 21, "1.5 eV": 16, "2 eV": 14, "3 eV": 10, "5 eV": 11}, "colour_CIELAB": {"L*": 72, "a*": 2, "b*": 3, "C*": 4}, "sunlight_absorbed_by_an_opaque_piece_percent": 48, "daylight_through_a_10_nm_film_percent": 33, "width_of_hyperbolic_range_eV": 0.0, "absorption_of_a_small_sphere_in_water_um2_per_um3": {"400 to 700 nm": 18, "700 to 1350 nm": 6.7}, "mean_interband_ε2_from_800_to_2500_nm": 25}, "ground_state": {"method": "r²SCAN", "program": "our DFT code", "energy_above_hull_meV_per_atom": 65, "magnetic_order_without_4f_moments": "ferromagnetic", "kind_of_order_is_decided_in_this_method": false}, "notes_on_the_results": {"notes": ["The free electrons' plasma energy is 4.17 eV (3.8 across c and 4.8 along c). The plasmon is given for light polarised along c, where the crystal conducts best. That polarisation's ε₁ first rises through zero at 2.01 eV, but with an ε₂ of 8.8 that is too damped to count as a plasmon. The lowest zero that is sharp, or has little loss, is the plasmon at 17.40 eV.", "Up to 8 eV, the mean ε₂ of the transitions between bands has a local peak of 12 at 4.7 eV. For light polarised along c, the ε₂ of the transitions between bands is already over 1 at 0.3 eV, the lowest energy that is looked at, so no onset is given. A clear window, in which it stays under 1 just above the plasmon, is looked for only where the plasmon lies under 5 eV.", "At 633 nm, by axis, ε is 3.2 + 17i across c and −0.38 + 8.6i along c. Depending on the polarisation, it reflects 49% across c and 41% along c, a contrast of 8 points.", "The absorption of a small sphere of it in water has no strong, clear peak between 0.5 and 5 eV, but rises to 40 μm² per μm³ by 5 eV. The sphere's plasmon needs ε₁ near −3.5 and a small ε₂.", "From 0.81 eV to 2.00 eV, ε₁ is negative for one polarisation and positive for another, and that is the widest of several such stretches. But to count as hyperbolic it has to be larger in size than ε₂ in both, and no such range is 0.05 eV wide. Within that stretch it comes nearest at 1.24 eV, where ε is 7.8 + 22i across c and −16 + 21i along c.", "The remaining notes are on the crystal's structure and ground state.", "Learned potentials relaxed some other structures of this formula and put them higher, and DFT didn't calculate them, so one may still be lower.", "The magnetic order is undecided, since the lowest states are too close to rank with confidence."]}, "run_times": {"this_property": ["Our DFT code, r²SCAN single point with independent-particle optics (5 atoms, 1,152 k-points, 41 empty bands, spin-polarised): 32 min on 4 vCPUs (AMD EPYC)."]}}